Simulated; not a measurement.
{"formula": "YAuGa", "space_group": "Pnma", "property": "optical response and colour of a metal", "method": {"name": "r²SCAN", "program": "dft", "known_error": "In our tests on 21 metals, its reflectance near 633 nm missed the measured one by 4 percentage points in the median, but by 19 to 28 in copper, TiN and AuAl₂, and in an earlier test by 38 in VN."}, "notes": ["The spectrum is that of independent particles, without local fields or spin–orbit coupling. The free electrons' damping isn't calculated, but taken as 0.1 eV. The transitions between bands are smeared by 0.1 eV, and their lifetimes, which would smooth peaks and dips, are left out.", "A reflectance is a flat surface's at normal incidence, and the colour is that of its mirror reflection in daylight. They and ε are means over polarisations. The film is free-standing and has that mean ε, and the sunlight is AM1.5G. The sphere is far smaller than the wavelength, and a value for a range is a mean over photon energy.", "r²SCAN puts the filled d bands of Au too high, so any transitions from them begin too low, in a true metal by some tenths of an eV.", "The lowest plasmon is taken as the first energy at which ε₁ rises through zero with an ε₂ under 2, or under 5 if that zero is sharp. The strongest peak of energy loss can lie far higher. Over 8 eV ε₁ often grazes zero, so the plasmon can be many eV wide, and another zero could have counted. Its energy hasn't been tested against measurement."], "caution": "The crystal's structure or ground state is in some doubt; see the notes after the results.", "structure": {"cell": {"a": 7.14, "b": 4.472, "c": 7.723}, "sites": [["Y", "4c", 0.002, 0.25, 0.2144], ["Au", "4c", 0.2873, 0.25, 0.9156], ["Ga", "4c", 0.1968, 0.25, 0.5854]], "relaxed_in": "r²SCAN", "starting_structure": "a calculated one from the Open Quantum Materials Database"}, "values": {"unscreened_plasma_energy_of_free_electrons_eV": 4.1, "least_unscreened_plasma_energy_over_polarisations_eV": 3.79, "polarisation_of_plasmon_and_onset": "along b", "lowest_plasmon_eV": 13.22, "interband_onset_eV": null, "reflectance_percent": {"450 nm": 41, "550 nm": 48, "633 nm": 52, "650 nm": 54}, "permittivity_at_633_nm": {"ε1": -1.9, "ε2": 15}, "interband_ε2": {"0.5 eV": 21, "0.75 eV": 28, "1 eV": 30, "1.25 eV": 25, "1.5 eV": 24, "2 eV": 15, "3 eV": 10, "5 eV": 8.8}, "plasmonic_quality_−ε1/ε2_at_633_nm": 0.13, "colour_CIELAB": {"L*": 75, "a*": 1, "b*": 7, "C*": 7}, "sunlight_absorbed_by_an_opaque_piece_percent": 46, "daylight_through_a_10_nm_film_percent": 32, "width_of_hyperbolic_range_eV": 0.0, "absorption_of_a_small_sphere_in_water_um2_per_um3": {"400 to 700 nm": 20, "700 to 1350 nm": 6.0}, "mean_interband_ε2_from_800_to_2500_nm": 26}, "ground_state": {"method": "r²SCAN", "program": "dft", "energy_above_hull_meV_per_atom": 11, "magnetic_order": "none"}, "notes_on_the_results": {"notes": ["The free electrons' plasma energy is 4.10 eV (3.8 along a, 4.5 along b and 3.9 along c). The plasmon is given for light polarised along b, where the crystal conducts best. That polarisation's ε₁ first rises through zero at 2.19 eV, but with an ε₂ of 9.3 that is too damped to count as a plasmon. The lowest zero that is sharp, or has little loss, is the plasmon at 13.22 eV.", "Up to 8 eV, the mean ε₂ of the transitions between bands has a local peak of 30 at 0.9 eV. For light polarised along b, the ε₂ of the transitions between bands is already over 1 at 0.3 eV, the lowest energy that is looked at, so no onset is given. A clear window, in which it stays under 1 just above the plasmon, is looked for only where the plasmon lies under 5 eV.", "At 633 nm, by axis, ε is −5.6 + 15i along a, −1.8 + 12i along b and 1.6 + 19i along c. Depending on the polarisation, it reflects 58% along a, 48% along b and 51% along c, a contrast of 10 points.", "The absorption of a small sphere of it in water has no strong, clear peak between 0.5 and 5 eV, but rises to 57 μm² per μm³ by 5 eV. The sphere's plasmon needs ε₁ near −3.5 and a small ε₂.", "From 0.74 eV to 3.25 eV, ε₁ is negative for one polarisation and positive for another, and that is the widest of several such stretches. But to count as hyperbolic it has to be larger in size than ε₂ in both, and no such range is 0.05 eV wide. Within that stretch it comes nearest at 1.00 eV, where ε is 14 + 34i along a, −12 + 28i along b and −7.0 + 33i along c.", "The remaining notes are on the crystal's structure and ground state.", "The crystal lies 11 meV per atom above another structure of this formula, one built by analogy with a form of CeAgGa, in space group Imm2."]}, "run_times": {"this_property": ["r²SCAN single point with independent-particle optics (12 atoms, 224 k-points, 112-point k-mesh for the optics, 179 bands, k·p interpolation between the k-points): 2.1 min on 4 vCPUs (Intel Xeon)."]}}